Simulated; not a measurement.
{"formula": "La5ScMg4", "space_group": "P4/mmm", "property": "orbital make-up of the electronic states", "method": {"name": "r²SCAN, with Löwdin's projections of the states", "program": "our DFT code", "known_error": "In our tests on 61 crystals, our DFT code and VASP agreed within 0.05 eV on a centre and 1 point on a share nine times in ten, but another choice of orbitals often changes a share by 10 to 60% of itself, and typically moves a centre by 0.1 eV, or by 0.3 for an early metal's d and 0.7 for a metal's p."}, "notes": ["Our DFT code projects the states on free atoms' orbitals, made orthogonal by Löwdin's method, and our own script averages over energy, so counts and shares are approximate.", "A shell's centre is the mean energy of the middle 80% of its filled states, over all its element's atoms, and its marks are the means around their 10% and 90% points. Its count includes its share of the bonds, so a formally empty shell has one too.", "Energies are from the Fermi level, and states are counted down to −12 eV, or −17 for La 5d and Sc 3d. A shell may have gaps between its marks, so its centre is a mean and needn't be a level. Weight in a distant band can pull a mark far out, and the centre too.", "Densities of states are of both spins, and are converged to about 5%, except beside narrow peaks and in dips. Those at the Fermi level are averaged over about 0.1 eV, so beside a steep edge they take in its tail.", "The rest of the states lies in shells that aren't named, such as most elements' outer s, or in no orbital, as between the atoms. Most metals' empty p shells aren't projected on, so their neighbours' counts and shares take in part of that weight.", "The d shells of La and Sc are wide enough to take in part of the neighbours' states, so their weight in the filled states and at the Fermi level can be too high.", "The f shell of La is empty in the free atom, so its count is mixed in from other states, and its weight in the filled states and at the Fermi level depends much on the projection."], "caution": "The crystal's structure or ground state is in some doubt; see the notes after the results.", "structure": {"cell": {"a": 3.951, "c": 20.218}, "sites": [["La", "1a", 0, 0, 0], ["La", "2g", 0, 0, 0.1997], ["La", "2g", 0, 0, 0.3981], ["Sc", "1d", 0.5, 0.5, 0.5], ["Mg", "2h", 0.5, 0.5, 0.0993], ["Mg", "2h", 0.5, 0.5, 0.3004]], "relaxed_in": "r²SCAN", "starting_structure": "a calculated one from the Alexandria database"}, "values": {"filled_shells": {"La 5d": {"electrons_per_atom": 2.7, "centre_eV": -1.09, "lower_mark_eV": -2.7, "upper_mark_eV": -0.2}, "La 4f": {"electrons_per_atom": 0.1, "centre_eV": -0.61, "lower_mark_eV": -1.6, "upper_mark_eV": -0.1}, "Sc 3d": {"electrons_per_atom": 1.5, "centre_eV": -0.81, "lower_mark_eV": -1.7, "upper_mark_eV": -0.1}}, "states_at_the_fermi_level_per_eV_per_atom": 0.99, "mean_states_per_eV_per_atom_in_ranges_from_the_fermi_level": {"−1.5 to 0 eV": 1.01, "−0.3 to 0 eV": 0.98, "0 to 0.3 eV": 1.16, "0 to 1.5 eV": 1.23}, "shares_at_the_fermi_level_percent": {"La 5d": 65, "Sc 3d": 13, "La 4f": 6, "the rest": 16}, "states_at_the_fermi_level_per_eV_per_atom_of_its_element": {"La 5d": 1.29, "La 4f": 0.12, "Sc 3d": 1.25}}, "ground_state": {"method": "r²SCAN", "program": "our DFT code", "energy_above_hull_meV_per_atom": 26, "magnetic_order": "ferrimagnetic", "kind_of_order_is_decided_in_this_method": false}, "notes_on_the_results": {"notes": ["Within 1.5 eV of the Fermi level the density of states, per eV and atom and averaged over about 0.1 eV, is highest (1.68) at the upper end of that range. Within 1.5 eV of the Fermi level it is lowest (0.36) at the lower end of that range.", "The remaining notes are on the crystal's structure and ground state.", "The magnetic order is undecided, since the lowest states are too close to rank with confidence. DFT often gives a metal weak moments that the real one lacks, so this one's may not be real."]}, "run_times": {"this_property": ["Our DFT code, r²SCAN single point with density of states (10 atoms, 243 k-points, 1,156-point k-mesh for the density of states, spin-polarised): 52 s on 16 vCPUs (AMD EPYC)."]}}